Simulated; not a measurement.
{"formula": "CsRbTlF3", "space_group": "P2_1/m", "property": "effective masses", "method": {"name": "r²SCAN without spin–orbit coupling or phonons, as the bare bands' conductivity masses, averaged over each edge's carriers at 300 K", "program": "The DFT code and BoltzTraP2 26.3.1", "known_error": "In our tests against HSE06 with spin–orbit coupling, r²SCAN's mean masses were 8% off for the electrons of 12 semiconductors and 13% off for the holes of nine, which were mostly too light."}, "notes": ["A carrier's mass is the harmonic mean over directions.", "The distance to the next band is the least at one k-point, among the states within 0.1 eV of the edge.", "Spin–orbit coupling on its heavy atoms can change the masses markedly.", "Coordinates of k are in the reciprocal axes of the conventional cell.", "The remaining notes are on the crystal's structure and ground state.", "Without spin–orbit coupling, the gap in r²SCAN of a halide of Tl or Pb is typically about 10% too narrow."], "structure": {"cell": {"a": 8.705, "b": 3.907, "c": 9.04, "beta": 105.78}, "sites": [["Cs", "2e", 0.0389, 0.25, 0.2854], ["Rb", "2e", 0.608, 0.25, 0.374], ["Tl", "2e", 0.6738, 0.25, 0.9566], ["F", "2e", 0.1542, 0.25, 0.0035], ["F", "2e", 0.1822, 0.25, 0.6231], ["F", "2e", 0.6488, 0.25, 0.6861]], "relaxed_in": "r²SCAN", "starting_structure": "a calculated one from the Alexandria database"}, "values": {"electron_mass_mₑ": 0.8, "electron_masses_by_direction_mₑ": {"normal to the ab plane": 0.58, "along b": 0.94, "along a": 1.1}, "electron_density_of_states_mass_mₑ": 0.81, "effective_density_of_conduction_states_at_300_K_per_cm3": 1.8e+19, "conduction_bottom_at": "zone-boundary point k = (0, 0, 0.5)", "distance_to_the_next_conduction_band_eV": 0.18, "hole_mass_mₑ": 2.4, "hole_masses_by_direction_mₑ": {"along b": 0.97, "at 5° from a": 5.8, "at 5° from the normal to the ab plane": 24}, "hole_density_of_states_mass_mₑ": 5.1, "effective_density_of_valence_states_at_300_K_per_cm3": 2.9e+20, "valence_top_at": "near k = (0.5, 0.33, −0.5)", "distance_to_the_next_valence_band_eV": 0.54}, "ground_state": {"method": "r²SCAN", "program": "dft", "energy_above_hull_meV_per_atom": 63, "magnetic_order": "none"}, "run_times": {"this_property": ["r²SCAN single point with band energies, 5 runs (12 atoms, 36 k-points): from 7 s (bands at 290 k-points) to 22 s (bands at 320 k-points) on 16 vCPUs, summing to 56 s.", "r²SCAN single point with band energies (12 atoms, 36 k-points, bands at 1 k-point): 11 s on 4 vCPUs (Intel Xeon).", "BoltzTraP2, band interpolation and Boltzmann transport (12 atoms, 4 bands, 559 irreducible k-points): 4 s on 4 vCPUs (AMD EPYC).", "Together these used 16 vCPU-minutes."]}}